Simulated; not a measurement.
{"formula": "SrZnPF", "space_group": "P4/nmm", "property": "Seebeck coefficient against doping and temperature", "of": {"carriers": "electrons"}, "method": {"name": "Boltzmann equation at a constant relaxation time, on HSE06's bands with spin–orbit coupling, as our own script fitted them to its levels and r²SCAN's", "program": "The DFT code and BoltzTraP2 26.3.1", "known_error": "In our only tests with gaps over 1 eV in r²SCAN, on three oxides and TiCoSb, whose gaps reach 2.2 eV, it fell short of all 14 measured coefficients, typically by a third. Our checks add no k-points between the lines that a note describes, so a value can occasionally be off by several times what they show, above all where many bands cross near an edge, as in a supercell."}, "notes": ["Each mass is that of one parabolic band with as many electrons and the same conductivity or Seebeck coefficient.", "While one sign of carrier conducts, the coefficient depends on how the relaxation time changes with energy, and not on its length. The second set of values has scattering in proportion to the density of states, which in doped crystals missed measurements by more, nearly always falling short, and sometimes had the wrong sign.", "Doping only moves the Fermi level in the static crystal's bands, which is crude at 10²¹ per cm³. Phonon drag and polarons are left out, and whether the crystal can be so doped or so heated isn't calculated.", "The remaining notes are on the crystal's structure and ground state.", "The gap in r²SCAN is typically 20 to 30% too narrow, by our tests."], "caution": "Some of these results are doubtful; see the notes after them.", "values": {"net_doping_per_cm3": [1e+18, 1e+19, 1e+20, 1e+21], "seebeck_coefficient_microvolt_per_K": {"300 K": [-374, -188, -59, null], "600 K": [-469, -275, -107, null], "900 K": [-524, -328, -148, null]}, "seebeck_coefficient_with_scattering_by_density_of_states_microvolt_per_K": {"300 K": [-320, -138, -39, null], "600 K": [-412, -220, -71, null], "900 K": [-467, -272, -102, null]}, "seebeck_coefficient_by_axis_microvolt_per_K": {"a": {"300 K": [-375, -189, -60, null], "600 K": [-471, -277, -108, null], "900 K": [-526, -329, -149, null]}, "c": {"300 K": [-358, -169, -22, null], "600 K": [-430, -234, -61, null], "900 K": [-474, -277, -96, null]}}, "conductivity_over_relaxation_time_1e18_per_ohm_m_s": {"300 K": [0.1, 1.0, 8.8, null], "600 K": [0.094, 0.93, 8.4, null], "900 K": [0.087, 0.86, 7.9, null]}, "conductivity_over_relaxation_time_by_axis_1e18_per_ohm_m_s": {"a": {"300 K": [0.15, 1.4, 13, null], "600 K": [0.14, 1.3, 12, null], "900 K": [0.13, 1.3, 12, null]}, "c": {"300 K": [0.015, 0.14, 0.7, null], "600 K": [0.011, 0.1, 0.62, null], "900 K": [0.0082, 0.079, 0.54, null]}}, "undoped_seebeck_coefficient_microvolt_per_K": {"900 K": -250}, "undoped_seebeck_coefficient_with_scattering_by_density_of_states_microvolt_per_K": {"900 K": -876}, "undoped_seebeck_coefficient_by_axis_microvolt_per_K": {"a": {"900 K": -235}, "c": {"900 K": -963}}, "undoped_conductivity_over_relaxation_time_1e18_per_ohm_m_s": {"900 K": 0.00032}, "undoped_conductivity_over_relaxation_time_by_axis_1e18_per_ohm_m_s": {"a": {"900 K": 0.00047}, "c": {"900 K": 2e-05}}, "undoped_carriers_of_each_sign_per_cm3": {"900 K": 2400000000000000.0}, "fermi_level_above_the_conduction_band_bottom_eV": {"300 K": [-0.05, 0.03, 0.17, null], "600 K": [-0.15, -0.03, 0.16, null], "900 K": [-0.28, -0.1, 0.14, null]}, "conductivity_mass_in_electron_masses": {"300 K": [0.27, 0.28, 0.32, null], "600 K": [0.3, 0.3, 0.34, null], "900 K": [0.32, 0.33, 0.36, null]}, "seebeck_mass_in_electron_masses": {"300 K": [0.39, 0.4, 0.43, null], "600 K": [0.41, 0.42, 0.42, null], "900 K": [0.42, 0.42, 0.43, null]}, "highest_power_factor_over_relaxation_time_1e10_W_per_m_K2_s": {"300 K": 4.0, "600 K": 10, "900 K": 20}, "doping_at_that_power_factor_per_cm3": {"300 K": 3e+19, "600 K": 5e+19, "900 K": 6e+20}, "seebeck_coefficient_at_that_power_factor_microvolt_per_K": {"300 K": -120, "600 K": -147, "900 K": -73}, "with_a_coefficient_of_at_least_100_microvolt_per_K": {"highest_power_factor_over_relaxation_time_1e10_W_per_m_K2_s": {"900 K": 17}, "doping_at_that_power_factor_per_cm3": {"900 K": 1e+20}, "seebeck_coefficient_at_that_power_factor_microvolt_per_K": {"900 K": -148}}, "gap_of_these_bands_eV": 1.69}, "structure": {"origin_choice": 2, "cell": {"a": 4.013, "c": 9.014}, "sites": [["Sr", "2c", 0.25, 0.25, 0.3412], ["Zn", "2a", 0.75, 0.25, 0], ["P", "2c", 0.25, 0.25, 0.8392], ["F", "2b", 0.75, 0.25, 0.5]], "relaxed_in": "r²SCAN", "starting_structure": "a measured one from the Crystallography Open Database"}, "ground_state": {"method": "r²SCAN", "program": "dft", "energy_above_hull_meV_per_atom": 0, "magnetic_order": "none"}, "notes_on_the_results": {"notes": ["The bands are r²SCAN's, corrected by a fit to HSE06's own levels at 58 k-points. Near the edges the fit misses a point that is left out of it by about 1 meV, on average.", "The bands have a gap of 1.69 eV, against a gap of 1.17 eV in r²SCAN with spin–orbit coupling.", "Within 0.3 eV of their bottom, the conduction bands have minima at Γ (one valley).", "The sums count the calculated bands' states within 1.2 eV of the band edges, with BoltzTraP2's limit on the Fermi function's argument (fd._FD_XMAX) set to 60. For the second set, our script finds the mean squared velocity at each energy in bins of 0.005 meV, on up to eight randomly shifted k-meshes.", "BoltzTraP2 interpolated the bands from 701 k-points that symmetry leaves distinct, and misses further points near the edges by about 1 meV. The crystal's lattice planes lie up to 9.0 Å apart, so each k-point near a band edge was put on a line of 16 across the zone, at right angles to those planes. As a check, the sums were repeated with lines of half as many, and with a Fourier series that is smoother from one line to the next, each time with other random shifts. That changes the given tables of Seebeck coefficients and conductivities by 2% or less, with a coefficient's size taken as at least 86 μV/K and at most 500.", "The undoped values hang on the gap, and the coefficient above all on the assumption that electrons and holes have the same relaxation time. At 900 K they hold only for a perfect crystal, since a real one's defects can outnumber so few carriers. At 300 and 600 K so few carriers cross the gap that they aren't given.", "A null Seebeck coefficient at one doping is where the Fermi level would lie over 0.5 eV beyond the gap, which wasn't calculated.", "The values without an axis are for grains of all orientations side by side. It can conduct under 5% as well along c as it does at best, so the coefficient there is of little use.", "The highest power factor is sought among the dopings of 10¹⁷ to 10²¹ per cm³ that give the coefficient the carriers' own sign, and leave the Fermi level within 0.5 eV of the gap. At 900 K it is still rising at one of those limits. At 900 K its coefficient is under 100 μV/K in size, so the carriers' own conduction of heat would leave a poor thermoelectric."]}, "run_times": {"this_property": ["r²SCAN+SOC single point with band energies, 6 runs (8 atoms, 64 k-points): from 9 s (bands at 28 k-points) to 34 s (bands at 191 k-points) on 16 vCPUs, summing to 2.1 min.", "r²SCAN+SOC single point with band energies, 2 runs (8 atoms, 64 k-points): 13 s (bands at 10 k-points) and 13 s (bands at 7 k-points) on 4 vCPUs (AMD EPYC).", "Gaussian-process model of a hybrid's correction to the bands, 3 runs: 1 to 2 s each on 4 vCPUs (Intel Xeon), summing to 5 s.", "HSE06+SOC single point with band energies, 2 runs (8 atoms, 36 k-points, light settings): 79 s (bands at 28 k-points) and 2.4 min (bands at 20 k-points) on 16 vCPUs.", "BoltzTraP2, band interpolation and Boltzmann transport, 3 runs (8 atoms, 5 bands): from 18 s to 31 s (both of those: 701 irreducible k-points) on 4 vCPUs (AMD EPYC), summing to 72 s.", "BoltzTraP2, band interpolation and search for valleys (8 atoms, 5 bands, 322 irreducible k-points): 11 s on 4 vCPUs (AMD EPYC).", "Together these used 1.7 vCPU-hours."]}}